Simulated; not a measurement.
{"formula": "TlInSnBr6", "space_group": "P312", "property": "relaxed structure and formation energy", "method": {"name": "r²SCAN+rVV10", "program": "our DFT code"}, "notes": ["A learned potential took the relaxation's first steps, and DFT finished it. No distortion of lower symmetry was looked for, except any that an order of spins or orbitals brings, so the crystal may be unstable against one.", "The values with spin–orbit coupling rest on a further run, with no atom moved. All the others leave it out. In our tests on six compounds, our DFT code and VASP differed by 0.01 eV per atom on average in the coupling's effect on the formation energy.", "The hull is built from a list of measured and predicted phases of these elements, in the same method. Most of those were relaxed by a learned potential and then loosely by DFT, which in a few left the potential's cell as it was.", "Without spin–orbit coupling, which lowers free atoms of Tl, Pb, Bi and Po, the cohesive energy is too high.", "The formation energy is relative to hcp Tl, fcc In, grey Sn and solid Br₂.", "Our list of phases has no other structure of this formula, so none was compared.", "Without spin–orbit coupling, the gap in r²SCAN+rVV10 of a halide of Tl or Pb is typically about 10% too narrow.", "With spin–orbit coupling a gap in r²SCAN+rVV10 is usually too narrow, so it needn't be nearer the real one than the gap without."], "values": {"formation_energy_eV_per_atom": -0.897, "energy_above_hull_meV_per_atom": 53, "cohesive_energy_eV_per_atom": 2.83, "band_gap_eV": 2.01, "gap_is_direct": false, "least_direct_gap_eV": 2.32, "density_g_per_cm3": 4.76, "volume_Å3_per_atom": 35.55, "magnetic_order": "none", "formation_energy_with_spin_orbit_eV_per_atom": -0.872, "band_gap_with_spin_orbit_eV": 1.88, "least_direct_gap_with_spin_orbit_eV": 2.16, "dimensions_of_bonding": 3, "is_polar": false, "nearest_neighbours_Å": {"In–Br": 2.7, "Sn–Br": 2.97, "Tl–Br": 3.26}, "neighbours": {"Tl": "6 Br at 3.26 Å [TlBr₆ octahedron, angles 84 to 93°]", "In": "6 Br at 2.70 Å [InBr₆ octahedron, angles 88 to 95°]", "Sn": "6 Br at 2.97 Å [SnBr₆ octahedron, angles 78 to 95°]", "Br": "1 In at 2.70 Å, 1 Sn at 2.97 Å and 1 Tl at 3.26 Å"}, "lowest_mixture_of_other_formulas": [{"formula": "TlSn2Br5", "space_group": "I4/mcm", "share_of_atoms": 0.444, "formation_energy_eV_per_atom": -0.884, "structure_is_from": "the Materials Project"}, {"formula": "InBr3", "space_group": "C2/m", "share_of_atoms": 0.37, "formation_energy_eV_per_atom": -1.007, "structure_is_from": "the Materials Project"}, {"formula": "Tl3InBr6", "space_group": "P4_2/m", "share_of_atoms": 0.185, "formation_energy_eV_per_atom": -0.996, "structure_is_by_analogy": true}], "energy_above_that_mixture_meV_per_atom": 53}, "structure": {"cell": {"a": 7.356, "c": 6.828}, "sites": [["Tl", "1a", 0, 0, 0], ["In", "1d", "1/3", "2/3", 0.5], ["Sn", "1f", "2/3", "1/3", 0.5], ["Br", "6l", 0.029, 0.381, 0.2663]], "relaxed_in": "r²SCAN+rVV10", "before_relaxation": {"source": "a calculated one from the Alexandria database", "space_group": "P312", "cell": {"a": 7.47, "c": 7.16}, "sites": [["Tl", "1a", 0, 0, 0], ["In", "1d", "1/3", "2/3", 0.5], ["Sn", "1f", "2/3", "1/3", 0.5], ["Br", "6l", 0.0285, 0.3796, 0.2762]]}}, "notes_on_the_results": {"notes": ["Through its 6 Br, Tl shares corners with 6 In and 6 Sn. Through its 6 Br, In shares edges with 3 Sn, and corners with 6 Tl. Through its 6 Br, Sn shares edges with 3 In, and corners with 6 Tl.", "No moments survive from a start with parallel spins.", "The band gap is indirect, from Γ to a point near k = (0.33, 0.33, 0.28). The least direct gap lies at a point near k = (0.33, 0.33, 0.25). Here k is in the reciprocal axes of the conventional cell."], "on_the_method": {"known_error": "On compounds with a large volume per atom in our tests, it missed measured formation enthalpies by 0.06 eV per atom and volumes by 1.7% on average. Its competing phases and elements may have used any of our builds. Put on one zero, their energies agreed within 0.13 meV per atom in nine of ten, but about one magnetic run in fifty ended in another state."}}, "run_times": {"relaxation_and_ground_state": ["The learned potential PET-MAD, first guess at the structure, which DFT may not use (9 atoms): 13 s on 4 vCPUs (AMD EPYC).", "Our DFT code, r²SCAN+rVV10 single point, 2 runs (9 atoms): 5 s (3×3×3 k-mesh) and 17 s (36 k-points, spin-polarised) on 4 vCPUs.", "Our DFT code, r²SCAN+rVV10 relaxation (9 atoms, 36 k-points, 7 steps): 17 s on 4 vCPUs (AMD EPYC).", "Our DFT code, r²SCAN+rVV10 relaxation (9 atoms, 150 k-points, 2 steps): 10 s on 16 vCPUs (Intel Xeon).", "Our DFT code, r²SCAN+rVV10 single point with band energies, 3 runs (9 atoms, 36 k-points): from 7 s (bands at 7 k-points) to 12 s (bands at 11 k-points) on 4 vCPUs, summing to 30 s.", "Our DFT code, r²SCAN+rVV10+SOC single point with band energies, 2 runs (9 atoms, 3×3×3 k-mesh): 13 s (bands at 11 k-points) and 17 s (with a search for the band edges over many further k-points) on 16 vCPUs (Intel Xeon).", "Together these used 16 vCPU-minutes."]}}